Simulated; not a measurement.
{"formula": "Ba4InBi", "space_group": "C2/c", "property": "electric field gradients and quadrupole couplings", "method": {"name": "r²SCAN", "program": "dft", "known_error": "In our tests on 74 crystals, none a known magnet or with a U, 83 quadrupole couplings lay typically 10% from the measured ones, but small ones can be far off, and in four salts with nearly degenerate d orbitals Fe's Mössbauer splittings were mostly 1.6 to 3 times too large."}, "notes": ["The gradients are for atoms at rest. Vzz is the tensor's principal value of largest size. A coupling is the size of eQVzz/h, for the isotope's tabulated quadrupole moment Q (Stone, IAEA, INDC(NDS)-0833, 2021, and for Bi arXiv:2503.19488). A site's number counts its element's sites in the structure's order. The gradients are calculated with harder PAW data than usual, which can change the gradients at elements other than Bi by about a tenth.", "Spin–orbit coupling is left out, which can move the gradients at and beside In and Bi. In our tests it moved some heavy elements' by next to nothing, and Bi's in Bi₂Se₃ by over half.", "The gradients are those of the magnetic state, whose order, uneven filling of the orbitals or slight distortion can give a site a gradient or an asymmetry that the structure's symmetry forbids. Where it makes a site's atoms differ, the largest is given. An NQR line leaves out the hyperfine field of that order, which would split it."], "caution": "Some of these results are doubtful; see the notes after them.", "values": {"sites": {"Ba1": {"Vzz_1e21_V_per_m2": -5.49, "asymmetry": 0.15, "isotope": "137Ba", "quadrupole_coupling_size_MHz": 31.3, "highest_NQR_line_MHz": 15.7}, "Ba2": {"Vzz_1e21_V_per_m2": -11.2, "asymmetry": 0.77, "isotope": "137Ba", "quadrupole_coupling_size_MHz": 63.9, "highest_NQR_line_MHz": 34.9}, "In": {"Vzz_1e21_V_per_m2": 16.7, "asymmetry": 0.09, "isotope": "115In", "quadrupole_coupling_size_MHz": 311, "highest_NQR_line_MHz": 51.9}, "Bi": {"Vzz_1e21_V_per_m2": 15.9, "asymmetry": 0.41, "Vzz_axis": "at 60° to its shortest bond (to Ba)", "isotope": "209Bi", "quadrupole_coupling_size_MHz": 163, "highest_NQR_line_MHz": 26.7}}}, "structure": {"cell": {"a": 11.088, "b": 15.8, "c": 7.957, "beta": 122.4}, "sites": [["Ba", "8f", 0.1229, 0.179, 0.0906], ["Ba", "8f", 0.1976, 0.4414, 0.2723], ["In", "4e", 0, 0.9994, 0.25], ["Bi", "4e", 0, 0.6348, 0.25]], "relaxed_in": "r²SCAN", "starting_structure": "a calculated one from the Alexandria database"}, "ground_state": {"method": "r²SCAN", "program": "dft", "energy_above_hull_meV_per_atom": 58, "magnetic_order": "ferromagnetic", "kind_of_order_is_decided_in_this_method": false}, "notes_on_the_results": {"notes": ["By Löwdin's projections, Bi's p orbital along the axis of Vzz holds 1.30 electrons, and the two across it 1.33 each on average. These counts move charge from anions to cations, so they compare only between sites with like neighbours, and to about 0.03 electron. In our tests an imbalance of under 0.2 electron followed the gradient poorly.", "At Ba1, Ba2 and In, a coarser mesh of k-points may change the gradient by up to a quarter, or by 0.04 × 10²¹ V/m² where it is small.", "The remaining notes are on the crystal's structure and ground state.", "The magnetic order is undecided, since a rougher run with opposed spins, which are slight within the atomic spheres, ended near or below parallel spins and wasn't followed up. DFT often gives a metal weak moments that the real one lacks, so this one's may not be real."]}, "run_times": {"this_property": ["r²SCAN single point with electric field gradients, 2 runs (12 atoms, spin-polarised, 800 eV cutoff): 3.6 min (175 k-points) and 8.0 min (320 k-points) on 16 vCPUs (AMD EPYC).", "r²SCAN single point (12 atoms, 175 k-points, spin-polarised): 80 s on 16 vCPUs (AMD EPYC).", "Together these used 3.5 vCPU-hours."]}}